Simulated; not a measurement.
{"formula": "BaRh(PO4)2", "space_group": "C2/m", "property": "dielectric response", "method": {"name": "PBEsol+U (U = 3.5 eV on Rh) perturbation theory, at 0 K", "program": "dft", "known_error": "In our tests of PBEsol on magnetic insulators, nearly all with a U, the electronic permittivity was typically 17% above the measured one (17 crystals, whose mean errors ran from 5 to 40%), and the static one typically 15% off, mostly too high, and at worst by about 43% (19, many measured at room temperature), but no tested crystal had a moment on a 4d or 5d metal."}, "notes": ["HSE06, or a U, can also open a gap in a crystal that is really a metal, and an insulator's response then doesn't apply to it.", "The remaining notes are on the crystal's structure and ground state.", "Without a U, r²SCAN can turn an insulating oxide or halide with moments into a metal.", "r²SCAN can give a metal moments that are too large, or that the real one lacks, and can choose the wrong order."], "caution": "Some of these results are doubtful; see the notes after them.", "structure": {"cell": {"a": 8.052, "b": 5.207, "c": 7.771, "beta": 95.46}, "sites": [["Ba", "2a", 0, 0, 0], ["Rh", "2c", 0, 0, 0.5], ["P", "4i", 0.3729, 0, 0.699], ["O", "4i", 0.2424, 0, 0.5419], ["O", "4i", 0.3135, 0, 0.8779], ["O", "8j", 0.0149, 0.258, 0.3136]], "relaxed_in": "r²SCAN", "starting_structure": "a calculated one from the Alexandria database"}, "values": {"static_permittivity": null, "electronic_permittivity": null, "ionic_permittivity": null, "refractive_index": null, "principal_refractive_indices": null, "birefringence": null, "reflectance_below_the_gap": null, "electronic_polarisability_Å3_per_formula_unit": null, "static_permittivity_tensor": null, "electronic_permittivity_tensor": null, "born_charges_e": null, "infrared_active_frequencies_cm-1": null, "permittivity_that_each_adds": null, "other_optical_frequencies_cm-1": null, "highest_polar_longitudinal_frequency_cm-1": null}, "ground_state": {"method": "r²SCAN", "program": "dft", "energy_above_hull_meV_per_atom": 18, "magnetic_order": "ferromagnetic", "kind_of_order_is_decided_in_this_method": false}, "notes_on_the_results": {"notes": ["No permittivity is given. In r²SCAN the gap is under 0.3 eV, so the crystal was relaxed again in PBEsol+U, with a U of 3.5 eV on Rh. These results are for that crystal, and the structure that is given is the one from which it began. The new cell is 0.7% smaller. In PBEsol+U the crystal has no gap, so it screens a steady field completely.", "The crystal has no gap in r²SCAN, and a separate run found one of 1.04 eV in HSE06.", "The remaining notes are on the crystal's structure and ground state.", "The magnetic order is undecided, since the lowest states are too close to rank with confidence.", "The ground state's Fermi level lies about 0.5 eV below a gap of about 1.5 eV, with 1 hole between them for every 12 atoms.", "The ground state leaves out spin–orbit coupling, which is strong on Rh, and can change or remove the moments, and with them the order and any gap."]}, "run_times": {"this_property": ["PBEsol+U single point, 12 runs (12 atoms, spin-polarised): from 7 s (36 k-points, light settings) to 21 s (64 k-points) on 4 vCPUs (AMD EPYC), summing to 2.6 min.", "PBEsol+U single point (12 atoms, 576 k-points, spin-polarised): 12 s on 16 vCPUs (AMD EPYC).", "PBEsol+U search for the lowest filling of the orbitals, 2 runs (12 atoms, 18 k-points, spin-polarised, light settings): 6 to 25 s each on 4 vCPUs (AMD EPYC).", "PBEsol+U relaxation (12 atoms, 256 k-points, spin-polarised, 7 steps): 15 s on 16 vCPUs (AMD EPYC).", "PBEsol+U single point with band energies, 2 runs (12 atoms, 576 k-points, spin-polarised): 13 s (bands at 54 k-points) and 30 s (bands at 392 k-points) on 16 vCPUs (AMD EPYC).", "Together these used 31 vCPU-minutes."]}}